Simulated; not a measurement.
{"formula": "Zr3ZnAl3", "space_group": "C2/m", "property": "orbital make-up of the electronic states", "method": {"name": "r²SCAN, with Löwdin's projections of the states", "program": "our DFT code", "known_error": "In our tests on 61 crystals, our DFT code and VASP agreed within 0.05 eV on a centre and 1 point on a share nine times in ten, but another choice of orbitals often changes a share by 10 to 60% of itself, and typically moves a centre by 0.1 eV, or by 0.3 for an early metal's d and 0.7 for a metal's p."}, "notes": ["Our DFT code projects the states on free atoms' orbitals, made orthogonal by Löwdin's method, and our own script averages over energy, so counts and shares are approximate.", "A shell's centre is the mean energy of the middle 80% of its filled states, over all its element's atoms, and its marks are the means around their 10% and 90% points. Its count includes its share of the bonds, so a formally empty shell has one too.", "In our tests against measurement (in arXiv:1505.05245 and arXiv:2007.11150), r²SCAN put the d states of Zn and Cd 1.6 to 3.2 eV too high.", "Energies are from the Fermi level, and states are counted down to −17 eV. A shell may have gaps between its marks, so its centre is a mean and needn't be a level. Weight in a distant band can pull a mark far out, and the centre too.", "Densities of states are of both spins, and are converged to about 5%, except beside narrow peaks and in dips. Those at the Fermi level are averaged over about 0.1 eV, so beside a steep edge they take in its tail.", "The rest of the states lies in shells that aren't named, such as most elements' outer s, or in no orbital, as between the atoms. Most metals' empty p shells aren't projected on, so their neighbours' counts and shares take in part of that weight."], "caution": "The crystal's structure or ground state is in some doubt; see the notes after the results.", "structure": {"cell": {"a": 10.826, "b": 3.478, "c": 14.687, "beta": 107.74}, "sites": [["Zr", "4i", 0.0061, 0, 0.1295], ["Zr", "4i", 0.1286, 0, 0.4259], ["Zr", "4i", 0.2514, 0, 0.7308], ["Zn", "4i", 0.2897, 0, 0.1283], ["Al", "4i", 0.3606, 0, 0.9705], ["Al", "4i", 0.3965, 0, 0.4239], ["Al", "4i", 0.4819, 0, 0.2772]], "relaxed_in": "r²SCAN", "starting_structure": "a calculated one from the Alexandria database"}, "values": {"filled_shells": {"Zr 4d": {"electrons_per_atom": 3.2, "centre_eV": -1.49, "lower_mark_eV": -4.5, "upper_mark_eV": -0.3}, "Zn 3d": {"electrons_per_atom": 9.9, "centre_eV": -7.6, "lower_mark_eV": -7.8, "upper_mark_eV": -7.4}, "Al 3p": {"electrons_per_atom": 2.4, "centre_eV": -2.58, "lower_mark_eV": -6.2, "upper_mark_eV": -0.7}}, "states_at_the_fermi_level_per_eV_per_atom": 0.54, "mean_states_per_eV_per_atom_in_ranges_from_the_fermi_level": {"−1.5 to 0 eV": 0.82, "−0.3 to 0 eV": 0.61, "0 to 0.3 eV": 0.47, "0 to 1.5 eV": 0.46}, "shares_at_the_fermi_level_percent": {"Zr 4d": 75, "Al 3p": 16, "Zn 3d": 1, "the rest": 8}, "states_at_the_fermi_level_per_eV_per_atom_of_its_element": {"Zr 4d": 0.95, "Zn 3d": 0.019, "Al 3p": 0.21}}, "ground_state": {"method": "r²SCAN", "program": "our DFT code", "energy_above_hull_meV_per_atom": 75, "magnetic_order": "none"}, "notes_on_the_results": {"notes": ["Within 1.5 eV of the Fermi level the density of states, per eV and atom and averaged over about 0.1 eV, is highest (1.07) at −0.55 eV. It stays above half of that from −2.38 to +0.03 eV, which reaches beyond those 1.5 eV. Within 1.5 eV of the Fermi level it is lowest (0.39) at +0.55 eV.", "The remaining notes are on the crystal's structure and ground state.", "Started from a learned potential's guess instead, DFT relaxes the crystal into another form, with space group C2/m and 19.02 Å³ per atom, which is 13 meV per atom lower, and which the energy above the hull doesn't count."]}, "run_times": {"this_property": ["Our DFT code, r²SCAN single point with density of states (14 atoms, 11×11×11 k-mesh, 20×20×20 k-mesh for the density of states): 4.6 min on 16 vCPUs (AMD EPYC)."]}}